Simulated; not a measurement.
{"formula": "K2Ni(NO3)4", "space_group": "Cc", "property": "relaxed structure and formation energy", "method": {"name": "r²SCAN+U (U = 2.4 eV on Ni)", "program": "dft", "known_error": "On oxides and halides with a U in our tests, it missed measured formation enthalpies by 0.03 eV per atom and volumes by 1% on average. Its competing phases and elements may have used any of our builds. Put on one zero, their energies agreed within 0.13 meV per atom in nine of ten, but about one magnetic run in fifty ended in another state."}, "notes": ["A learned potential took the relaxation's first steps, and DFT finished it. No distortion of lower symmetry was looked for, except any that an order of spins or orbitals brings, so the crystal may be unstable against one.", "The hull is built from a list of measured and predicted phases of these elements, in the same method. Most of those were relaxed by a learned potential and then loosely by DFT, which in a few left the potential's cell as it was.", "The energies of the metals with a U, and of O₂, F₂ and Cl₂, each have a shift that is fitted to measured formation enthalpies.", "A label such as K1 counts that element's sites, in the structure's order.", "The formation energy is relative to bcc K, Ni's fitted energy, N₂ molecules and O₂'s fitted energy.", "Our list of phases has no other structure of this formula, so none was compared.", "In our tests on oxides of divalent Mn or Ni, the gap in r²SCAN with a U was mostly too narrow, by up to 1.8 eV.", "r²SCAN+U can choose the wrong magnetic order, or give one to a crystal that really has none."], "caution": "Some of these results are doubtful; see the notes after them.", "values": {"formation_energy_eV_per_atom": -0.896, "energy_above_hull_meV_per_atom": 0, "band_gap_eV": 3.5, "gap_is_direct": false, "least_direct_gap_eV": 3.52, "density_g_per_cm3": 2.42, "volume_Å3_per_atom": 13.93, "magnetic_order": "ferromagnetic", "kind_of_order_is_decided_in_this_method": false, "net_moment_μB_per_formula_unit": 2.0, "dimensions_of_bonding": 3, "is_polar": true, "nearest_neighbours_Å": {"N–O": 1.22, "Ni–O": 2.04, "K–O": 2.74}, "neighbours": {"K1": "10 O at 2.74 to 3.28 Å [1 more O at 3.84 Å]", "K2": "12 O at 2.74 to 3.40 Å", "Ni": "6 O at 2.04 to 2.13 Å [NiO₆ octahedron, angles 62 to 111°]", "N1, N2, N3 and N4": "3 O at 1.22 to 1.29 Å", "O1": "1 N at 1.24 Å and 3 K (1 at 2.96, 1 at 3.23 and 1 at 3.28 Å)", "O2, O3 and O11": "1 N at 1.22 to 1.24 Å and 2 K at 2.74 to 2.98 Å", "O4": "1 N at 1.23 Å and 2 K at 2.82 and 3.09 Å", "O5 and O10": "1 N at 1.28 to 1.29 Å, 1 Ni at 2.05 to 2.07 Å (N–O–Ni 93 to 121°) and 2 K (1 at 2.82 to 2.85 and 1 at 3.29 to 3.31 Å)", "O6": "1 N at 1.22 Å and 2 K at 2.78 and 3.34 Å", "O7": "1 N at 1.27 Å, 1 Ni at 2.04 Å (N–O–Ni 123°) and 1 K at 2.76 Å", "O8 and O12": "1 N at 1.26 to 1.28 Å, 1 Ni at 2.04 to 2.06 Å (N–O–Ni 123 to 131°) and 1 K at 3.12 to 3.40 Å", "O9": "1 N at 1.27 Å, 1 Ni at 2.13 Å (N–O–Ni 90°) and 2 K at 2.93 and 3.05 Å"}, "shortest_distances_of_other_pairs_Å": {"K–N": 3.18}, "lowest_mixture_of_other_formulas": [{"formula": "KNO3", "space_group": "Pnma", "share_of_atoms": 0.526, "formation_energy_eV_per_atom": -1.148, "structure_is_from": "the Materials Project"}, {"formula": "Ni(NO3)2", "space_group": "Pa-3", "share_of_atoms": 0.474, "formation_energy_eV_per_atom": -0.596, "structure_is_from": "the Materials Project"}], "energy_above_that_mixture_meV_per_atom": -9}, "structure": {"cell": {"a": 16.843, "b": 7.002, "c": 9.069, "beta": 98.23}, "sites": [["K", "4a", 0, 0.1256, 0], ["K", "4a", 0.1999, 0.3406, 0.4375], ["Ni", "4a", 0.3219, 0.1528, 0.8272], ["N", "4a", 0.0017, 0.4264, 0.3635], ["N", "4a", 0.1469, 0.1637, 0.7524], ["N", "4a", 0.2766, 0.1703, 0.1261], ["N", "4a", 0.3793, 0.4476, 0.7341], ["O", "4a", 0.0136, 0.2681, 0.3094], ["O", "4a", 0.058, 0.4609, 0.902], ["O", "4a", 0.0952, 0.1681, 0.6408], ["O", "4a", 0.1391, 0.0705, 0.8649], ["O", "4a", 0.2113, 0.2623, 0.748], ["O", "4a", 0.2474, 0.3268, 0.0925], ["O", "4a", 0.2782, 0.1095, 0.2586], ["O", "4a", 0.3056, 0.0639, 0.0354], ["O", "4a", 0.3583, 0.3097, 0.6466], ["O", "4a", 0.3616, 0.4303, 0.8656], ["O", "4a", 0.4161, 0.4143, 0.198], ["O", "4a", 0.4315, 0.0204, 0.8826]], "relaxed_in": "r²SCAN+U (U = 2.4 eV on Ni)", "before_relaxation": {"source": "a calculated one from the Materials Project", "space_group": "Cc", "cell": {"a": 17.078, "b": 7.194, "c": 9.238, "beta": 98.05}, "sites": [["K", "4a", 0, 0.1294, 0], ["K", "4a", 0.1994, 0.3465, 0.4319], ["Ni", "4a", 0.3204, 0.1541, 0.8248], ["N", "4a", 0.0002, 0.4266, 0.3616], ["N", "4a", 0.1454, 0.1645, 0.7454], ["N", "4a", 0.2748, 0.1674, 0.1242], ["N", "4a", 0.3783, 0.445, 0.7336], ["O", "4a", 0.0129, 0.2731, 0.3049], ["O", "4a", 0.0559, 0.462, 0.9026], ["O", "4a", 0.0953, 0.1696, 0.6325], ["O", "4a", 0.1358, 0.0723, 0.8562], ["O", "4a", 0.2101, 0.2616, 0.744], ["O", "4a", 0.2446, 0.3216, 0.0932], ["O", "4a", 0.277, 0.1052, 0.2554], ["O", "4a", 0.3039, 0.0655, 0.0323], ["O", "4a", 0.3572, 0.3095, 0.6462], ["O", "4a", 0.3607, 0.4275, 0.8643], ["O", "4a", 0.4153, 0.4191, 0.1978], ["O", "4a", 0.4299, 0.0233, 0.8813]]}}, "notes_on_the_results": {"notes": ["The lowest orders that were compared lie within 1 meV per magnetic atom of each other, so in this method the crystal would order only below about 10 K, if at all, unless other pairs of spins couple more strongly.", "Through its 6 O, Ni shares an edge with 1 N, and corners with 4 N. Through their 3 O, N1 and N2 each share a corner with 1 Ni. Through its 3 O, N3 shares corners with 2 Ni. Through its 3 O, N4 shares an edge with 1 Ni. That count leaves out K.", "The relaxed crystal is itself among the listed phases, one from the Materials Project, and the Materials Project or the COD lists a sample in its space group.", "The magnetic order is undecided, since the lowest states are too close to rank with confidence.", "Occupations of the d shells' natural orbitals, out of 1 for each spin, with U = 2.4 eV on Ni: Ni, majority 1.00 × 3, 0.99 × 2 and minority 0.99 × 3, 0.14, 0.13.", "The band gap is indirect, from a point near k = (1, 0.4, 0) to the zone-boundary point k = (1, 0, 0). Both edges of the gap belong to the majority spin. The least direct gap within one spin lies at the zone-boundary point k = (1, 0, 0). Here k is in the reciprocal axes of the conventional cell."]}, "run_times": {"relaxation_and_ground_state": ["The learned potential PET-OMat, first guess at the structure, which DFT may not use (38 atoms): 12 s on 4 vCPUs (AMD EPYC).", "r²SCAN+U single point, 14 runs (spin-polarised): from 22 s (38 atoms, 24 k-points, light settings) to 1.9 min (38 atoms, 100 k-points) on 16 vCPUs (AMD EPYC), summing to 9.3 min.", "r²SCAN+U single point (38 atoms, 24 k-points, light settings): 26 s on 4 vCPUs (AMD EPYC).", "r²SCAN+U relaxation (38 atoms, 24 k-points, spin-polarised, 7 steps): 58 s on 16 vCPUs (AMD EPYC).", "r²SCAN+U single point with band energies, 2 runs (38 atoms, 100 k-points, spin-polarised): 87 s (bands at 15 k-points) and 90 s (bands at 51 k-points) on 16 vCPUs (AMD EPYC).", "Together these used 3.6 vCPU-hours."]}}